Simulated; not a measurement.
{"formula": "TiGeO4", "space_group": "P2_1/c", "property": "point defect", "of": {"defect": "F on O's site", "site": ["O", "4e", 0.1603, 0.1864, 0.3554]}, "method": {"name": "HSE06 supercell at one k-point, with the atoms held where r²SCAN left them after a search in PBEsol, and corrected for its size", "program": "VASP 6.6.1, with our DFT code for the band gap and the permittivities, and pydefect 0.10.1 for the correction"}, "notes": ["Charges from +1 to −1 were calculated, in a supercell of 96 atoms whose images lie 10.7 Å apart. There, at one mean-value k-point, away from Γ, VASP relaxed eleven defect structures with PBEsol, and then, with r²SCAN, the best at each charge that the defect held. A relaxation stops, often at its first step in the second functional, once it is predicted to gain under 4 meV more in the first or 8 meV in the second, and that gain is counted. One that runs out of steps may have up to 50 meV left. The size correction (after Kumagai and Oba) uses a static permittivity of 33 to 188 by axis. Of two sites it is on the one that is lowest at a charge of +1, by 0.03 eV in PBEsol. Its other charges were started only there, and on another site its levels may differ.", "Only the nearest neighbours are listed, so longer bonds may be left out.", "In such a compound of Ti, HSE06's gap may be too wide as well as too narrow, and the levels' depths err with it.", "The remaining notes are on the crystal's structure and ground state.", "The gap in r²SCAN is typically 20 to 30% too narrow, by our tests."], "caution": "Some of these results are doubtful; see the notes after them.", "values": {"host_band_gap_eV": 3.22, "stable_charges": [1, 0], "further_charges_may_be_stable": true, "transition_levels": [{"charges": "+1/0", "above_valence_band_eV": 2.96, "below_conduction_band_eV": 0.26}]}, "structure": {"cell": {"a": 5.373, "b": 4.492, "c": 5.347, "beta": 113.47}, "sites": [["Ti", "2a", 0, 0, 0], ["Ge", "2d", 0.5, 0, 0.5], ["O", "4e", 0.1603, 0.1864, 0.3554], ["O", "4e", 0.3534, 0.7023, 0.6571]], "relaxed_in": "r²SCAN", "starting_structure": "a calculated one from the Alexandria database"}, "ground_state": {"method": "r²SCAN", "program": "our DFT code", "energy_above_hull_meV_per_atom": 46, "magnetic_order": "none"}, "notes_on_the_results": {"notes": ["VASP then ran HSE06 on two of the defect's structures and on the perfect cell, with the atoms held. Those are the states that were stable in r²SCAN or might become so, and the hybrid hasn't tested any other charge. The valence-band top is the perfect cell's highest level, moved by r²SCAN's step from its k-point to the true top, and the gap of 3.2 eV is HSE06's by our DFT code.", "As the Fermi level rises through the gap, the defect's charge goes from +1 to 0. (+1/0) lies 2.96 eV above the valence-band top and 0.26 eV below the conduction-band bottom. No negative state was found to be stable in the gap (but no starting structure put a second electron into the first one's distortion).", "Counting from the valence-band top, the study from r²SCAN's energies, in the same gap, has (+1/0) at 2.92 eV. That study's energy at a charge of 0 isn't plain r²SCAN's, whose self-interaction tends to spread a carrier. The trapped electron's energy is taken from its orbital, as calculated in the same structure without that carrier.", "At a charge of +1, it has 1 Ge at 1.98 Å and 2 Ti at 2.11 Å, where O had 1 Ge at 1.87 Å and 2 Ti at 1.94 to 1.96 Å. At a charge of 0, with one unpaired electron and 87% of the atoms' spin on one Ti, it has 1 Ge at 1.96 Å and 2 Ti at 2.07 to 2.11 Å, where O had 1 Ge at 1.87 Å and 2 Ti at 1.94 to 1.96 Å.", "At a charge of −1 the extra electrons spread widely from each of the search's usual starting structures that settled in PBEsol, whose conduction band lies too low. So four distorted starting structures were relaxed again at a k-point where that band lies 0.06 eV higher. None gave a settled structure with those electrons localised in the gap. A DX centre isn't ruled out."], "on_the_method": {"known_error": "Twenty donors' levels were 0.13 eV from measured ones on average, but the eight deeper than 0.1 eV were 0.3 off and the worst 1.2."}}, "run_times": {"this_property": ["Our DFT code, r²SCAN single point (12 atoms, 72 k-points): 7 s on 4 vCPUs (Intel Xeon).", "Our DFT code, HSE06 single point with band energies (12 atoms, 90 k-points, bands at 1 k-point): 43 s on 16 vCPUs (Intel Xeon).", "Our DFT code, r²SCAN single point with band energies (12 atoms, 160 k-points, bands at 4 k-points): 13 s on 4 vCPUs (Intel Xeon).", "Our DFT code, r²SCAN DFPT Γ-point phonons, permittivity and Born charges with their ground state (12 atoms, 120 k-points, further k-points of its own for the field's response): 38 s on 16 vCPUs (AMD EPYC).", "Our DFT code, r²SCAN DFPT Γ-point phonons with their ground state (12 atoms, 480 k-points): 62 s on 16 vCPUs (AMD EPYC).", "pydefect, finite-size charge corrections, 14 runs: 2 to 3 s each on 4 vCPUs, summing to 30 s.", "Its runs, timed or not, include those on the perfect crystal, and the semilocal search for the defect's structures."]}}